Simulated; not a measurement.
{"formula": "Sc2RuAu", "space_group": "P4/mmm", "property": "barrier to an atom's migration", "of": {"atom": "Sc", "mechanism": "interstitial", "path": "the easiest"}, "method": {"name": "r²SCAN in a supercell, on paths from nudged elastic bands in the learned potential PET-MAD", "program": "The DFT code, with UPET 0.3.1 and ASE 3.30 for the paths", "known_error": ""}, "notes": ["The barrier is the least energy, above the lowest form of one isolated interstitial, at which the hops that were found join into an endless path. The energy to make the interstitial, its binding to other defects, and zero-point motion are left out.", "The supercell has 64 atoms and repeats every 11.4 Å, with the crystal's lattice held. The interstitial is neutral, since the crystal is a metal.", "The potential's own figures and the hops' lengths come from structures that the learned potential PET-MAD relaxed and DFT didn't. The potential was trained on r²SCAN.", "DFT starts each form from the potential's structure, and can relax it into another, so two forms with one energy in DFT may have become the same.", "The limiting hop is that of DFT's path, and needn't be the one that sets the potential's own barrier.", "Within one search, any second potential only recalculates the energies, with no atom moved, and its figures aren't given here.", "The search follows a limited number of forms and hops, and can miss a lower path.", "Fixed settings of the search for hops, unless a run says otherwise: BFGS relaxes the defect's forms to 0.015 eV/Å or for 150 steps, whichever comes first. Each hop is first relaxed halfway along, in up to 5 of the roomiest ways past the atoms in between. Only hops that may bear on a barrier, and a few more, get a band, by one of those ways. Another way gets one only if its middle lies below that band's top, so a lower way can be missed. A band starts with 5 to 9 images between its ends, and has springs of 1 eV/Å² and the improved tangent. FIRE moves it to 0.3 eV/Å or for 25 steps, and then, with its top image climbing and looser limits for the others, to 0.04 eV/Å or for 80 steps. A band that passes a resting place is split there. A top image that hasn't settled is then moved on its own, by BFGS. A hop is given up if its ends relax to other places, if over 0.12 eV/Å is left on its top image, or if an atom jumps over 2.2 Å between images. In a larger cell BFGS relaxes each form and saddle to 0.01 eV/Å or for 110 steps, with a saddle kept from moving along its unstable mode, or along its band if none is found. It counts as lost there if its fastest atom's distance to one of its 4 nearest neighbours changes by over 0.3 Å. Any band still running 120 minutes into the search is stopped, and so is any relaxation at 180 minutes.", "Fixed settings of the denser bands in PET-MAD: up to 12 hops that still have no saddle, and may decide the easiest path or the barrier that was asked for, get such bands from two starts, and keep the lower. Those have 7 to 35 images between their ends, whatever number the run has set, and springs of 5 eV/Å². FIRE moves them whole for up to 250 steps, and only then do their top images climb, by BFGS. They are given up 220 minutes into the search, and in this potential the search's other two limits on time are 180 minutes longer than usual.", "Fixed settings of DFT's correction of a hop: it takes up to 10 quasi-Newton steps, which start from the potential's force constants and move no atom over 0.2 Å. They end once the next is predicted to change the energy by under 0.02 eV, or 0.06 after the last that is allowed, and that change is added. A saddle whose first forces reach 0.15 eV/Å (rms) is also tested by a step off it, if any step is left.", "The values leave out spin–orbit coupling."], "caution": "Some of these results are doubtful; see the notes after them.", "values": {"barrier_eV": 0.28, "path_crosses_the_crystal": "in the ab plane", "hops_calculated_in_DFT": [{"between": "form A and form A", "atoms_move_by_Å": [2.01, 1.17, 1.17], "saddle_above_the_lowest_form_eV": 0.28}, {"between": "form A and form A", "atoms_move_by_Å": [1.69, 1.23, 1.17], "saddle_above_the_lowest_form_eV": 0.32}], "energy_above_the_lowest_form_eV": {"form A": 0.0, "form B": 0.02}, "neighbours_of_the_atom_that_moves_farthest": {"at_the_limiting_saddle": "1 Ru at 2.13 Å and 2 Sc at 2.56 Å", "nearest_other_atom_there": "Ru at 2.67 Å", "nearest_Ru_there_had_they_not_moved": "1.18 Å"}, "by_the_learned_potential_alone": {"barrier_without_size_correction_eV": null, "energies_along_the_limiting_hop_without_size_correction_eV": [0.0, 0.07, 0.13, 0.23, 0.12, 0.08, 0.02], "limiting_hop_bows_by_Å": 0.3}}, "structure": {"cell": {"a": 4.59, "c": 3.357}, "sites": [["Sc", "2e", 0, 0.5, 0.5], ["Ru", "1a", 0, 0, 0], ["Au", "1c", 0.5, 0.5, 0]], "relaxed_in": "r²SCAN", "starting_structure": "a calculated one from the Alexandria database"}, "ground_state": {"method": "r²SCAN", "program": "dft", "energy_above_hull_meV_per_atom": 71, "magnetic_order": "none"}, "notes_on_the_results": {"notes": ["As the potential relaxes it in this supercell, without DFT, the interstitial can rest in several forms. Form A is a pair of Sc atoms 2.39 Å apart, in place of one on a site of Sc. Form B, which is 0.06 eV higher, is at (0.00, 0.20, 0.27), with 1 Ru at 2.11 Å and 1 Sc at 2.38 Å.", "The barrier isn't corrected for the strain between the defect and its periodic copies, which is often worth 0.1 eV. The potential's correction, from a cell of 256 atoms (18.4 Å), wasn't applied, since its energies shift there against each other by up to 0.22 eV, which is more than strain would explain, so the cell's size may matter more than usual. With the larger cell's energies, the potential's own barrier would go from 0.15 to 0.37 eV. No elastic band was run there, and its forms and saddles were only relaxed again, so one of them may have turned into another.", "On the potential's interstitial and saddle, r²SCAN found forces of 0.10 eV/Å (rms). Relaxing them in r²SCAN moved atoms by up to 0.10 Å. That took 1 step for the interstitial and 1 step for the saddle.", "Of 16 candidate hops, the potential has a finished band for 12. The search dropped 4 of the 16 beforehand, for lying over about 5 eV halfway or for sliding to another resting place. With no correction for the cell's size, it has the limiting hop's top at 0.23 eV. The lowest hops that this calculation left to the potential are one from form A to form B, of 1.17 Å, with its top at 0.06 eV; one from form B to form B, in which 2 atoms move together, by 1.57 and 1.57 Å, at 0.20 eV; one from form B to form B, of 1.55 Å along c, at 0.20 eV.", "Joining hops into one network in all three directions takes 0.32 eV, by a calculation that rests partly on structures which only the potential relaxed.", "The potential's own barrier has no value, since the top of a hop that may decide the barrier changes from 0.15 to 0.37 eV between supercells of 64 and 256 atoms. Taken as they stand, its energies give 0.15 eV in this supercell.", "The remaining notes are on the crystal's structure and ground state.", "The crystal lies 71 meV per atom above another structure of this formula, one from Alexandria in space group P4/mmm too but with its atoms arranged differently."]}, "run_times": {"this_property": ["The learned potential PET-MAD, relaxations and nudged elastic bands for an interstitial's hops, then single points of the smaller cell in PET-OMat (65 atoms, at least 12 paths, minima and saddles relaxed again with 257 atoms): 16 min on 16 vCPUs (AMD EPYC).", "The learned potential PET-MAD, finite-difference Hessian to precondition DFT's steps, 4 runs (65 atoms): 33 to 47 s each on 4 vCPUs (Intel Xeon), summing to 2.8 min.", "r²SCAN single point, 8 runs (65 atoms, 75 k-points): 2.5 to 12 min each on 16 vCPUs (Intel Xeon), summing to 37 min.", "Together these used 14 vCPU-hours."]}}